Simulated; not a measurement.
{"formula": "ZrO(SeO4)", "space_group": "C2/c", "property": "electric field gradients and quadrupole couplings", "method": {"name": "r²SCAN", "program": "dft", "known_error": "In our tests on 74 crystals, 83 quadrupole couplings of various elements lay typically 10% from the measured ones, and within 25% four times in five, though small ones can be far off."}, "notes": ["The gradients are for atoms at rest. Vzz is the tensor's principal value of largest size. A coupling is the size of eQVzz/h, for the isotope's tabulated quadrupole moment Q (Stone, IAEA, INDC(NDS)-0833, 2021). A site's number counts its element's sites in the structure's order.", "The remaining notes are on the crystal's structure and ground state.", "The gap in r²SCAN is typically 20 to 30% too narrow, by our tests."], "caution": "Some of these results are doubtful; see the notes after them.", "structure": {"cell": {"a": 7.975, "b": 7.741, "c": 7.705, "beta": 119.18}, "sites": [["Zr", "4a", 0, 0, 0], ["Se", "4e", 0, 0.3873, 0.25], ["O", "4e", 0, 0.9393, 0.25], ["O", "8f", -0.0093, 0.2697, 0.067], ["O", "8f", 0.1888, 0.511, 0.3402]], "relaxed_in": "r²SCAN", "starting_structure": "a calculated one from the Alexandria database"}, "values": {"sites": {"Zr": {"Vzz_1e21_V_per_m2": -29.1, "asymmetry": 0.08, "isotope": "91Zr", "quadrupole_coupling_size_MHz": 124, "highest_NQR_line_MHz": 37.1}, "Se": {"Vzz_1e21_V_per_m2": 2.21, "asymmetry": 0.97}, "O1": {"Vzz_1e21_V_per_m2": -3.11, "asymmetry": 0.36, "Vzz_axis": "along c", "isotope": "17O", "quadrupole_coupling_size_MHz": 1.92, "highest_NQR_line_MHz": 0.563}, "O2": {"Vzz_1e21_V_per_m2": 17.2, "asymmetry": 0.02, "Vzz_axis": "towards a neighbouring Se", "isotope": "17O", "quadrupole_coupling_size_MHz": 10.7, "highest_NQR_line_MHz": 3.2}, "O3": {"Vzz_1e21_V_per_m2": 17.9, "asymmetry": 0.14, "Vzz_axis": "towards a neighbouring Se", "isotope": "17O", "quadrupole_coupling_size_MHz": 11.1, "highest_NQR_line_MHz": 3.3}}}, "ground_state": {"method": "r²SCAN", "program": "dft", "energy_above_hull_meV_per_atom": 65, "magnetic_order": "none"}, "notes_on_the_results": {"notes": ["By Löwdin's projections, O1's p orbital along the axis of Vzz holds 1.66 electrons, and the two across it 1.65 each on average; O2's p orbital along the axis of Vzz holds 1.37 electrons, and the two across it 1.79 each on average; O3's p orbital along the axis of Vzz holds 1.37 electrons, and the two across it 1.80 each on average. These counts move charge from anions to cations, so they compare only between sites with like neighbours, and to about 0.03 electron. In our tests such counts followed large changes of a gradient, but not always those of about 10%.", "Where the asymmetry is near 1, Vzz's sign and axis say little."]}, "run_times": {"this_property": ["r²SCAN single point with electric field gradients (14 atoms, 180 k-points): 20 s on 4 vCPUs (AMD EPYC).", "r²SCAN single point (14 atoms, 180 k-points): 23 s on 4 vCPUs (AMD EPYC).", "Together these used 2.9 vCPU-minutes."]}}